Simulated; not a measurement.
{"formula": "AgAuCl4", "space_group": "C2/c", "property": "point defect", "of": {"defect": "Pr on Ag's site"}, "method": {"name": "HSE06 supercell at one k-point, with the atoms held where r²SCAN+rVV10 left them after a search in PBEsol, and corrected for its size, with the 4f electrons of Pr held in the core, as many as Pr³⁺ has", "program": "VASP 6.6.1, with our DFT code for the band gap and the permittivities, and pydefect 0.10.1 for the correction", "known_error": "This sort of defect wasn't checked systematically, but donors' levels deeper than 0.1 eV were 0.3 eV from measured ones on average, and anion vacancies' 0.5 eV; any level at which the 4f shell of Pr gains or loses an electron is missing, and so is any charge that needs one."}, "notes": ["Charges from +2 to −2 were calculated, in a supercell of 60 atoms whose images lie 11.8 Å apart. There, at one mean-value k-point, away from Γ, VASP relaxed 23 defect structures with PBEsol, and then, with r²SCAN+rVV10, the best at each charge that the defect held. A relaxation stops, often at its first step in the second functional, once it is predicted to gain under 4 meV more in the first or 8 meV in the second, and that gain is counted. One that runs out of steps may have up to 50 meV left. The size correction (after Kumagai and Oba) uses a static permittivity of 5.8 to 8.4 by axis.", "The remaining notes are on the crystal's structure and ground state.", "r²SCAN+rVV10 puts Cu's and Ag's filled d levels too high, so such a compound's gap is typically 1 to 2 eV too narrow, and can close."], "caution": "Some of these results are doubtful; see the notes after them.", "structure": {"cell": {"a": 12.405, "b": 4.024, "c": 13.041, "beta": 117.84}, "sites": [["Ag", "4e", 0, 0.4836, 0.25], ["Au", "4a", 0, 0, 0], ["Cl", "8f", 0.1206, 0.016, 0.4087], ["Cl", "8f", 0.1404, 0.3197, 0.6502]], "relaxed_in": "r²SCAN+rVV10", "starting_structure": "a measured one from the Crystallography Open Database"}, "values": {"stable_charges": null, "transition_levels": null}, "ground_state": {"method": "r²SCAN+rVV10", "program": "our DFT code", "energy_above_hull_meV_per_atom": 0, "magnetic_order": "none"}, "notes_on_the_results": {"notes": ["VASP then ran HSE06 on four of the defect's structures and on the perfect cell, with the atoms held. Those are the states that were stable in r²SCAN or might become so, and the hybrid hasn't tested any other charge. The valence-band top is the perfect cell's highest level, moved by r²SCAN's step from its k-point to the true top, and the gap of 1.8 eV is HSE06's by our DFT code. These values leave out spin–orbit coupling, which widens the ground state's gap by 0.03 eV.", "Its levels in HSE06 aren't settled, since not every run finished soundly.", "Counting from the valence-band top, the study from r²SCAN+rVV10's energies, in the same gap, has (+2/+1) at 0.83 eV; (+1/0) at 1.52 eV.", "These further numbers aren't settled. By HSE06's own states, at +2 and −1, (+2/−1) lies 0.55 eV below the conduction-band bottom."]}, "run_times": {"this_property": ["Our DFT code, r²SCAN single point, 2 runs (12 atoms): 18 s (36 k-points) and 40 s (162 k-points) on 4 vCPUs (AMD EPYC).", "Our DFT code, r²SCAN single point with band energies (12 atoms, 108 k-points, bands at 146 k-points): 13 s on 16 vCPUs (AMD EPYC).", "Our DFT code, r²SCAN single point with band energies (12 atoms, 108 k-points, bands at 5 k-points): 27 s on 4 vCPUs (AMD EPYC).", "Our DFT code, HSE06 single point with band energies (12 atoms, 64 k-points, bands at 1 k-point): 3.6 min on 16 vCPUs (Intel Xeon).", "Our DFT code, r²SCAN single point with band energies (12 atoms, 100 k-points, bands at 4 k-points): 12 s on 4 vCPUs (Intel Xeon).", "Our DFT code, r²SCAN DFPT Γ-point phonons, permittivity and Born charges with their ground state (12 atoms, 162 k-points, further k-points of its own for the field's response): 90 s on 16 vCPUs (Intel Xeon).", "pydefect, finite-size charge corrections, 22 runs: 2 to 4 s each on 4 vCPUs, summing to 53 s.", "Its runs, timed or not, include those on the perfect crystal, and the semilocal search for the defect's structures."]}}